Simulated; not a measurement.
{"formula": "NiRhCuSb", "space_group": "F-43m", "property": "plasma frequency and Fermi velocity", "method": {"name": "r²SCAN", "program": "The DFT code and BoltzTraP2 26.3.1", "known_error": "In our tests on 28 metals, its plasma frequencies missed the measured ones by 13% in the median and were mostly too high, most of all in the magnets Fe and FeSn, at 1.7 and 2.6 times the measured."}, "notes": ["BoltzTraP2 interpolated the bands from 120 irreducible k-points. The sums over the Fermi surface are at 300 K, without spin–orbit coupling. The plasma frequency is Drude's, unscreened. All electrons are taken to have one mean free path λ, which isn't calculated. Correlations that make electrons heavier are left out."], "structure": {"cell": {"a": 6.066}, "sites": [["Ni", "4a", 0, 0, 0], ["Rh", "4b", 0.5, 0.5, 0.5], ["Cu", "4c", 0.25, 0.25, 0.25], ["Sb", "4d", 0.75, 0.75, 0.75]], "relaxed_in": "r²SCAN", "starting_structure": "a calculated one from the Alexandria database"}, "values": {"plasma_frequency_eV": 6.21, "rms_fermi_velocity_1e5_m_per_s": 5.92, "resistivity_times_mean_free_path_1e-16_ohm_m2": 7.77}, "ground_state": {"method": "r²SCAN", "program": "dft", "energy_above_hull_meV_per_atom": 126, "magnetic_order": "none"}, "notes_on_the_results": {"notes": ["On their own k-mesh, these sums have 0.59 states per eV and atom at the Fermi level."]}, "run_times": {"this_property": ["r²SCAN single point with band energies, 3 runs (4 atoms, 9×9×9 k-mesh): from 4 s (bands at 56 k-points) to 33 s (bands at 320 k-points) on 4 vCPUs, summing to 46 s.", "BoltzTraP2, band interpolation and Boltzmann transport, 2 runs (4 atoms, 3 bands): 8 s (120 irreducible k-points) and 9 s (56 irreducible k-points) on 4 vCPUs (AMD EPYC).", "Together these used 4.2 vCPU-minutes."]}}